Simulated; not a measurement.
{"formula": "Ni7ZnAs2", "space_group": "I4/mmm", "property": "Bader charges", "method": {"name": "r²SCAN, with Bader's analysis of the density", "program": "our DFT code", "known_error": "In our tests on over 100 crystals, our DFT code's and VASP's mean charges of an element differed by 0.01 e in the median, and by about 0.3 e at most, in perchlorates, where our DFT code's match a calculation with all the electrons."}, "notes": ["Sites are numbered by element in the order of the structure's list, and are given only where an element's atoms differ by 0.05 e or more.", "A Bader charge is not an oxidation state: in a salt it's usually smaller, and in an alloy it also counts how the atoms share the space.", "Our own script averages the atoms' charges, and gives any maximum of the density on a bond between two like atoms of a non-metal or metalloid to those atoms.", "Electrons between the atoms, as in an electride, count as an atom's unless the density has a maximum there."], "structure": {"cell": {"a": 3.654, "c": 18.413}, "sites": [["Ni", "2a", 0, 0, 0], ["Ni", "4d", 0, 0.5, 0.25], ["Ni", "8g", 0, 0.5, 0.0925], ["Zn", "2b", 0, 0, 0.5], ["As", "4e", 0, 0, 0.1694]], "relaxed_in": "r²SCAN", "starting_structure": "a calculated one from the Alexandria database"}, "values": {"mean_charges_e": {"Ni": 0.02, "Zn": 0.31, "As": -0.24}, "charges_of_unlike_sites_e": {"Ni1": -0.08, "Ni2": 0.15, "Ni3": -0.01}, "mean_basin_volumes_Å3": {"Ni": 11.7, "Zn": 10.8, "As": 15.1}}, "ground_state": {"method": "r²SCAN", "program": "our DFT code", "energy_above_hull_meV_per_atom": 29, "magnetic_order": "none"}, "run_times": {"this_property": ["Our DFT code, r²SCAN single point with Bader charges (10 atoms, 800 k-points): 45 s on 4 vCPUs (AMD EPYC)."]}}